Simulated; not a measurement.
{"formula": "Y2PtIn8", "space_group": "P4/mmm", "property": "orbital make-up of the electronic states", "method": {"name": "r²SCAN, with Löwdin's projections of the states", "program": "our DFT code", "known_error": "In our tests on 61 crystals, our DFT code and VASP agreed within 0.05 eV on a centre and 1 point on a share nine times in ten, but another choice of orbitals often changes a share by 10 to 60% of itself, and typically moves a centre by 0.1 eV, or by 0.3 for an early metal's d and 0.7 for a metal's p."}, "notes": ["Our DFT code projects the states on free atoms' orbitals, made orthogonal by Löwdin's method, and our own script averages over energy, so counts and shares are approximate.", "A shell's centre is the mean energy of the middle 80% of its filled states, over all its element's atoms, and its marks are the means around their 10% and 90% points. Its count includes its share of the bonds, so a formally empty shell has one too.", "Energies are from the Fermi level, and states are counted down to −12 eV, or −17 for Y 4d, In 5s and In 5p. A shell may have gaps between its marks, so its centre is a mean and needn't be a level. Weight in a distant band can pull a mark far out, and the centre too.", "Densities of states are of both spins, and are converged to about 5%, except beside narrow peaks and in dips. Those at the Fermi level are averaged over about 0.1 eV, so beside a steep edge they take in its tail.", "The rest of the states lies in shells that aren't named, such as most elements' outer s, or in no orbital, as between the atoms. Most metals' empty p shells aren't projected on, so their neighbours' counts and shares take in part of that weight.", "The d shell of Y is wide enough to take in part of the neighbours' states, so its weight in the filled states and at the Fermi level can be too high.", "These states are calculated without spin–orbit coupling, which would split In 5p and Pt 5d."], "structure": {"cell": {"a": 4.665, "c": 12.025}, "sites": [["Y", "2g", 0, 0, 0.3119], ["Pt", "1a", 0, 0, 0], ["In", "2e", 0, 0.5, 0.5], ["In", "2h", 0.5, 0.5, 0.3086], ["In", "4i", 0, 0.5, 0.1261]], "relaxed_in": "r²SCAN", "starting_structure": "a calculated one, made by putting other elements into a structure from the Materials Project or the Crystallography Open Database and relaxing it with the learned potential PET-OMat"}, "values": {"filled_shells": {"Y 4d": {"electrons_per_atom": 2.4, "centre_eV": -2.41, "lower_mark_eV": -6.1, "upper_mark_eV": -0.5}, "Pt 5d": {"electrons_per_atom": 9.0, "centre_eV": -3.94, "lower_mark_eV": -5.4, "upper_mark_eV": -2.3}, "In 5s": {"electrons_per_atom": 1.1, "centre_eV": -5.82, "lower_mark_eV": -8.8, "upper_mark_eV": -1.9}, "In 5p": {"electrons_per_atom": 2.0, "centre_eV": -3.44, "lower_mark_eV": -7.6, "upper_mark_eV": -0.8}}, "states_at_the_fermi_level_per_eV_per_atom": 0.37, "mean_states_per_eV_per_atom_in_ranges_from_the_fermi_level": {"−1.5 to 0 eV": 0.38, "−0.3 to 0 eV": 0.36, "0 to 0.3 eV": 0.36, "0 to 1.5 eV": 0.42}, "shares_at_the_fermi_level_percent": {"In 5p": 48, "Y 4d": 24, "In 5s": 19, "Pt 5d": 5, "the rest": 4}, "states_at_the_fermi_level_per_eV_per_atom_of_its_element": {"Y 4d": 0.48, "Pt 5d": 0.2, "In 5s": 0.094, "In 5p": 0.24}}, "ground_state": {"method": "r²SCAN", "program": "our DFT code", "energy_above_hull_meV_per_atom": 11, "magnetic_order": "none"}, "notes_on_the_results": {"notes": ["Within 1.5 eV of the Fermi level the density of states, per eV and atom and averaged over about 0.1 eV, is highest (0.56) at the lower end of that range. Within 1.5 eV of the Fermi level it is lowest (0.32) at −0.50 eV."]}, "run_times": {"this_property": ["Our DFT code, r²SCAN single point with density of states (11 atoms, 192 k-points, 1,176-point k-mesh for the density of states): 23 s on 16 vCPUs (AMD EPYC)."]}}